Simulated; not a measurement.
{"material": "amorphous Ga₂O₃ on InAlAs₂", "family": "amorphous insulators on silicon, germanium and other cubic channels", "design": {"channel": "InAlAs2", "host": "Ga", "guest": null, "share": 0.2, "nitrogen": 0}, "what": "one periodic stack of amorphous Ga₂O₃ and InAlAs₂(001), with two interfaces", "formula": "Al24Ga68In24As40O114", "method": "A stack is periodic, with two abrupt interfaces on InAlAs₂(001), and has no native oxide, interlayer, hydrogen or fixed charge. Both of the channel's faces end in Al and In. The insulator has just enough extra anions to take the electrons of the faces' cut bonds. The channel is an unstrained, ordered cell of eight atoms, and not a random alloy. The insulator was melted and quenched between the faces by the learned potential PET-MAD, with every mass set to 25 u, under restraints that keep the channel whole, its back bonds free of anions, the anions apart and the film unpolarised. Then r²SCAN relaxed it for up to about eight steps at one k-point, with the channel's inner planes held, and lined up the two sides by the potentials at their atoms. The insulator's edges are medians over 6 cells of the glass alone, which PET-MAD quenched and r²SCAN relaxed. They are from PBE0 with 1/ε∞ of exact exchange, in one snapshot of PET-MAD's zero-point and 300 K vibrations. The channel's edges are HSE06's at r²SCAN's lattice, with the valence edge raised as spin–orbit coupling raises r²SCAN's. The code is our DFT code, but for the channel's lattice and spin–orbit shift and the glass's ε∞, which are VASP's.", "check_against_measurements": {"summary": "This method failed its check, against internal photoemission from one group on 12 channels and photoemission from seven groups on silicon. Between channels, a change in the insulator's conduction edge over the channel's valence edge was 0.68 eV off (root mean square), where 0.5 was allowed and predicting no change gives 0.70. A change of insulator was 0.69 eV off for electrons, against 0.64, and 0.87 for holes, against 0.92. Without silica, both were about twice as far off as predicting no change. Against internal photoemission, the conduction edges of insulators other than silica lay 0.5 eV too low on silicon, on average, and 0.5 eV too high on germanium. Barriers for holes were 0.7 eV too high on average, and Al₂O₃'s and HfO₂'s on silicon 0.9 to 2.3 eV too high. Nine of the alloy channels weren't compared, SiGe among them. The channel's gap, which the barrier for electrons subtracts, is unchecked, as are the density, the permittivity and the bonds.", "properties": {}}, "caveats": ["The potential feels no long-range field, and it sets where the ions near the interface end up, and so the interface's dipole. Melting eight pairs again in r²SCAN moved their mean barriers by up to 0.7 eV, and the standard errors leave that out.", "A stack has a gap if r²SCAN gives it over 0.3 eV at its one k-point. The others are averaged in, and the mean is unsound if they are the majority.", "By our own rule, a cell is partly crystallised if its cations' strongest Bragg peak is over half a perfect crystal's. Glassy ones have 0.15 to 0.4 of it, and some lie between.", "The hybrid's gaps of these glasses can miss those of real films by about 2 eV either way. Silica's is 9.9 eV against a measured 8.9 (Afanas'ev and Stesmans, 2000)."], "this_stack": {"electron_barrier_ev": -0.393, "hole_barrier_ev": 3.717, "r2scan_gap_at_one_k_point_ev": 0.64}, "mean_of_all_stacks": {"electron_barrier_ev": -0.553, "hole_barrier_ev": 3.878, "percent_with_a_gap": 100.0}, "partly_crystallised": false, "strongest_bragg_peak_of_the_cations": 0.148, "mean_atom_of_the_channel_faces": {"bonds_to_insulator_anions": 2.312, "bonds_to_insulator_cations": 0.125, "bonds_along_the_face": 0.125, "share_with_under_four_bonds": 0.062}, "largest_force_left_ev_angstrom": 0.087, "quench_ps": 14.4, "structure_from_learned_potential": {"lattice_angstrom": [[11.771, 0.0, 0.0], [0.0, 11.771, 0.0], [0.0, 0.0, 34.103]], "sites_fractional": [["Al", 0.9311, 0.9554, 0.4388], ["In", 0.2519, 0.2508, 0.4278], ["Al", 0.9985, 0.5124, 0.4309], ["In", 0.2426, 0.7274, 0.4258], ["Al", 0.3945, 0.0105, 0.4472], ["In", 0.7836, 0.2809, 0.4324], ["Al", 0.4672, 0.446, 0.4342], ["In", 0.7542, 0.77, 0.4297], ["As", 0.1115, 0.3802, 0.3881], ["As", 0.3809, 0.1202, 0.3846], ["As", 0.0985, 0.8704, 0.3914], ["As", 0.3882, 0.6015, 0.3898], ["As", 0.6126, 0.3649, 0.3907], ["As", 0.8902, 0.1263, 0.3894], ["As", 0.5928, 0.8707, 0.3889], ["As", 0.8748, 0.6229, 0.3878], ["Al", 0.9995, 0.2497, 0.3455], ["In", 0.2394, 0.9899, 0.3461], ["Al", 0.9954, 0.7478, 0.3455], ["In", 0.2469, 0.4958, 0.3437], ["Al", 0.4995, 0.2436, 0.3447], ["In", 0.74, 0.9943, 0.3491], ["Al", 0.499, 0.7434, 0.3457], ["In", 0.7425, 0.4966, 0.3454], ["As", 0.1142, 0.125, 0.302], ["As", 0.3858, 0.375, 0.302], ["As", 0.1142, 0.625, 0.302], ["As", 0.3858, 0.875, 0.302], ["As", 0.6142, 0.125, 0.302], ["As", 0.8858, 0.375, 0.302], ["As", 0.6142, 0.625, 0.302], ["As", 0.8858, 0.875, 0.302], ["Al", 0.0, 0.0, 0.2589], ["In", 0.25, 0.25, 0.2589], ["Al", 0.0, 0.5, 0.2589], ["In", 0.25, 0.75, 0.2589], ["Al", 0.5, 0.0, 0.2589], ["In", 0.75, 0.25, 0.2589], ["Al", 0.5, 0.5, 0.2589], ["In", 0.75, 0.75, 0.2589], ["As", 0.1142, 0.375, 0.2157], ["As", 0.3858, 0.125, 0.2157], ["As", 0.1142, 0.875, 0.2157], ["As", 0.3858, 0.625, 0.2157], ["As", 0.6142, 0.375, 0.2157], ["As", 0.8858, 0.125, 0.2157], ["As", 0.6142, 0.875, 0.2157], ["As", 0.8858, 0.625, 0.2157], ["Al", 0.0, 0.25, 0.1726], ["In", 0.25, 0.0, 0.1726], ["Al", 0.0, 0.75, 0.1726], ["In", 0.25, 0.5, 0.1726], ["Al", 0.5, 0.25, 0.1726], ["In", 0.75, 0.0, 0.1726], ["Al", 0.5, 0.75, 0.1726], ["In", 0.75, 0.5, 0.1726], ["As", 0.1142, 0.125, 0.1294], ["As", 0.3858, 0.375, 0.1294], ["As", 0.1142, 0.625, 0.1294], ["As", 0.3858, 0.875, 0.1294], ["As", 0.6142, 0.125, 0.1294], ["As", 0.8858, 0.375, 0.1294], ["As", 0.6142, 0.625, 0.1294], ["As", 0.8858, 0.875, 0.1294], ["Al", 0.0029, 0.993, 0.0855], ["In", 0.2554, 0.2442, 0.0863], ["Al", 0.9973, 0.5036, 0.0869], ["In", 0.259, 0.7449, 0.0844], ["Al", 0.5015, 0.9977, 0.0843], ["In", 0.7571, 0.2421, 0.0849], ["Al", 0.5055, 0.4907, 0.0848], ["In", 0.7614, 0.7424, 0.0841], ["As", 0.1177, 0.3786, 0.0485], ["As", 0.3754, 0.1147, 0.0398], ["As", 0.1045, 0.8539, 0.0422], ["As", 0.4129, 0.6284, 0.0401], ["As", 0.6068, 0.3489, 0.0414], ["As", 0.8974, 0.1187, 0.0415], ["As", 0.6291, 0.8746, 0.0432], ["As", 0.8881, 0.611, 0.0378], ["Al", 0.0021, 0.2692, 0.0027], ["In", 0.23, 0.9824, 0.9997], ["Al", 0.0246, 0.7082, 0.991], ["In", 0.238, 0.5275, 0.0124], ["Al", 0.503, 0.2137, 0.9914], ["In", 0.7423, 0.0143, 0.9953], ["Al", 0.5678, 0.7292, 0.9931], ["In", 0.7344, 0.4815, 0.0], ["Ga", 0.6559, 0.2001, 0.5269], ["Ga", 0.4037, 0.5871, 0.5071], ["O", 0.751, 0.2203, 0.7886], ["O", 0.3181, 0.4621, 0.5241], ["O", 0.9917, 0.3139, 0.8229], ["O", 0.3601, 0.4168, 0.7303], ["O", 0.9562, 0.2147, 0.6809], ["Ga", 0.2858, 0.9023, 0.6181], ["Ga", 0.0814, 0.5879, 0.6916], ["O", 0.34, 0.9243, 0.8407], ["Ga", 0.736, 0.0837, 0.8119], ["Ga", 0.3084, 0.284, 0.7057], ["O", 0.691, 0.3811, 0.9403], ["O", 0.3935, 0.0155, 0.6082], ["O", 0.9201, 0.4006, 0.4548], ["Ga", 0.4051, 0.0544, 0.553], ["O", 0.6393, 0.4271, 0.6177], ["Ga", 0.1176, 0.0822, 0.8526], ["Ga", 0.2116, 0.8279, 0.828], ["O", 0.1404, 0.6786, 0.8238], ["Ga", 0.4934, 0.9655, 0.9519], ["O", 0.0855, 0.4574, 0.8838], ["O", 0.3609, 0.135, 0.692], ["Ga", 0.4389, 0.6573, 0.5982], ["O", 0.7451, 0.1953, 0.5765], ["O", 0.8452, 0.8295, 0.6209], ["Ga", 0.675, 0.8252, 0.6198], ["Ga", 0.6773, 0.9286, 0.7026], ["Ga", 0.1127, 0.5332, 0.8399], ["O", 0.5598, 0.2403, 0.8743], ["O", 0.8602, 0.6227, 0.5979], ["O", 0.6912, 0.6518, 0.8148], ["O", 0.7902, 0.5853, 0.6667], ["O", 0.7225, 0.866, 0.7522], ["Ga", 0.3901, 0.9681, 0.7074], ["Ga", 0.8892, 0.7012, 0.6467], ["O", 0.484, 0.9936, 0.898], ["Ga", 0.6342, 0.4382, 0.5074], ["Ga", 0.5051, 0.4395, 0.6424], ["Ga", 0.5541, 0.7004, 0.6854], ["Ga", 0.8244, 0.0097, 0.9064], ["Ga", 0.2691, 0.507, 0.7622], ["O", 0.2596, 0.9235, 0.6735], ["O", 0.5762, 0.4301, 0.7792], ["Ga", 0.1635, 0.6862, 0.6176], ["O", 0.6041, 0.2866, 0.7128], ["O", 0.8744, 0.4182, 0.5852], ["O", 0.8003, 0.43, 0.7499], ["Ga", 0.8394, 0.7531, 0.9148], ["Ga", 0.0029, 0.3295, 0.8762], ["Ga", 0.8887, 0.2653, 0.5771], ["O", 0.9252, 0.8141, 0.4577], ["O", 0.1659, 0.3105, 0.6741], ["O", 0.141, 0.8603, 0.5993], ["Ga", 0.5502, 0.3419, 0.9126], ["Ga", 0.4498, 0.9565, 0.8034], ["O", 0.3274, 0.1973, 0.5431], ["O", 0.2037, 0.3636, 0.5863], ["O", 0.6568, 0.9751, 0.6266], ["O", 0.8601, 0.3388, 0.8974], ["Ga", 0.1118, 0.9514, 0.6928], ["O", 0.9781, 0.765, 0.9445], ["O", 0.9361, 0.6937, 0.5328], ["O", 0.2009, 0.4404, 0.8054], ["O", 0.4634, 0.3041, 0.9542], ["Ga", 0.9497, 0.8902, 0.8343], ["Ga", 0.2633, 0.4266, 0.6328], ["O", 0.5183, 0.0284, 0.4744], ["Ga", 0.0445, 0.6685, 0.7739], ["O", 0.1412, 0.6299, 0.9808], ["Ga", 0.5729, 0.0912, 0.8708], ["O", 0.5464, 0.1804, 0.6386], ["O", 0.5072, 0.5419, 0.6837], ["O", 0.0361, 0.031, 0.6537], ["O", 0.3844, 0.3397, 0.4591], ["O", 0.7338, 0.0664, 0.8672], ["O", 0.1158, 0.0242, 0.7381], ["O", 0.7155, 0.3086, 0.49], ["Ga", 0.3186, 0.9567, 0.8954], ["Ga", 0.1823, 0.2048, 0.5728], ["O", 0.9952, 0.0418, 0.476], ["O", 0.7015, 0.7942, 0.5645], ["Ga", 0.8591, 0.7976, 0.5664], ["O", 0.5399, 0.3277, 0.5308], ["Ga", 0.6398, 0.6998, 0.527], ["Ga", 0.6327, 0.1029, 0.6013], ["Ga", 0.6783, 0.3196, 0.7573], ["O", 0.8593, 0.9888, 0.8016], ["Ga", 0.1808, 0.4749, 0.5495], ["O", 0.5753, 0.0865, 0.9751], ["O", 0.3396, 0.9198, 0.5419], ["O", 0.5447, 0.0117, 0.7059], ["O", 0.2243, 0.2425, 0.749], ["O", 0.3359, 0.8734, 0.4521], ["O", 0.2261, 0.0859, 0.8924], ["Ga", 0.8376, 0.6277, 0.8393], ["O", 0.7714, 0.8842, 0.9338], ["O", 0.7366, 0.0675, 0.5079], ["O", 0.076, 0.6136, 0.4583], ["O", 0.4352, 0.8017, 0.7086], ["O", 0.4871, 0.6646, 0.5448], ["O", 0.8094, 0.117, 0.946], ["Ga", 0.0876, 0.1814, 0.646], ["O", 0.1998, 0.8401, 0.8902], ["O", 0.9352, 0.9239, 0.7084], ["Ga", 0.6376, 0.7465, 0.7747], ["O", 0.5181, 0.5181, 0.4766], ["O", 0.9594, 0.7955, 0.7875], ["O", 0.779, 0.9586, 0.441], ["Ga", 0.998, 0.3292, 0.4946], ["O", 0.0265, 0.2167, 0.5968], ["O", 0.5981, 0.4687, 0.8763], ["Ga", 0.633, 0.4987, 0.8235], ["O", 0.1735, 0.1606, 0.8115], ["O", 0.3963, 0.5097, 0.6087], ["O", 0.5734, 0.0454, 0.817], ["O", 0.7508, 0.0702, 0.6943], ["O", 0.6829, 0.7964, 0.6763], ["O", 0.3814, 0.3313, 0.6525], ["O", 0.8112, 0.6037, 0.8964], ["O", 0.038, 0.4494, 0.5273], ["O", 0.5544, 0.7148, 0.6276], ["Ga", 0.0895, 0.9239, 0.5543], ["O", 0.883, 0.3412, 0.9842], ["Ga", 0.905, 0.0652, 0.6853], ["O", 0.6052, 0.6444, 0.736], ["O", 0.0226, 0.3645, 0.7548], ["O", 0.8768, 0.7705, 0.8601], ["O", 0.1561, 0.5964, 0.7401], ["O", 0.7874, 0.462, 0.8341], ["Ga", 0.1198, 0.1294, 0.931], ["Ga", 0.0312, 0.3344, 0.7036], ["Ga", 0.7713, 0.4991, 0.6179], ["Ga", 0.8549, 0.5295, 0.7125], ["Ga", 0.3788, 0.7531, 0.7576], ["O", 0.3138, 0.7436, 0.6125], ["Ga", 0.1384, 0.1016, 0.4895], ["O", 0.2961, 0.682, 0.489], ["O", 0.5528, 0.1021, 0.5542], ["O", 0.3355, 0.9718, 0.9516], ["O", 0.6581, 0.6248, 0.9792], ["Ga", 0.3835, 0.1547, 0.6388], ["O", 0.9299, 0.9382, 0.5494], ["O", 0.1319, 0.2582, 0.482], ["Ga", 0.6564, 0.9603, 0.4761], ["O", 0.3948, 0.5999, 0.7687], ["O", 0.1965, 0.5557, 0.6529], ["O", 0.0329, 0.1779, 0.8875], ["O", 0.1295, 0.8382, 0.5094], ["O", 0.9641, 0.5594, 0.8086], ["Ga", 0.2905, 0.8345, 0.5022], ["O", 0.2474, 0.8102, 0.7749], ["Ga", 0.3905, 0.3186, 0.5146], ["O", 0.6585, 0.7976, 0.4845], ["Ga", 0.6036, 0.1513, 0.6889], ["Ga", 0.0722, 0.8743, 0.9189], ["O", 0.923, 0.2197, 0.5251], ["O", 0.3651, 0.0143, 0.7608], ["O", 0.9778, 0.4669, 0.6824], ["O", 0.0451, 0.7087, 0.656], ["O", 0.7084, 0.56, 0.5254], ["Ga", 0.2268, 0.0905, 0.7652], ["O", 0.5011, 0.8147, 0.7881], ["O", 0.1056, 0.2255, 0.9706], ["O", 0.949, 0.6473, 0.7271], ["Ga", 0.8897, 0.063, 0.5173], ["Ga", 0.1282, 0.3016, 0.7903], ["Ga", 0.4995, 0.5123, 0.738], ["O", 0.9636, 0.9578, 0.8872], ["O", 0.0975, 0.9439, 0.8273], ["Ga", 0.9011, 0.4089, 0.7931], ["Ga", 0.9556, 0.5518, 0.5612], ["O", 0.1146, 0.5974, 0.5752], ["O", 0.2738, 0.092, 0.4646], ["O", 0.5167, 0.8185, 0.9589], ["Ga", 0.7536, 0.4577, 0.8934], ["O", 0.134, 0.0731, 0.5428], ["Ga", 0.8118, 0.2721, 0.9433], ["Ga", 0.879, 0.8927, 0.7568], ["O", 0.0955, 0.9893, 0.9551], ["O", 0.2295, 0.1516, 0.621], ["Ga", 0.0211, 0.7325, 0.4884]]}, "structure_after_r2scan": {"lattice_angstrom": [[11.771, 0.0, 0.0], [0.0, 11.771, 0.0], [0.0, 0.0, 34.103]], "sites_fractional": [["Al", 0.9258, 0.9768, 0.4405], ["In", 0.2538, 0.2658, 0.4273], ["Al", 0.9949, 0.5287, 0.4325], ["In", 0.2407, 0.743, 0.4269], ["Al", 0.3879, 0.0304, 0.4488], ["In", 0.7799, 0.2956, 0.4334], ["Al", 0.4645, 0.4638, 0.4349], ["In", 0.7504, 0.7884, 0.4315], ["As", 0.1072, 0.3895, 0.3899], ["As", 0.3802, 0.1307, 0.3853], ["As", 0.0971, 0.8802, 0.3916], ["As", 0.3853, 0.615, 0.3907], ["As", 0.6094, 0.3753, 0.3917], ["As", 0.8854, 0.1363, 0.3903], ["As", 0.591, 0.8817, 0.3896], ["As", 0.8703, 0.6362, 0.3893], ["Al", 0.0017, 0.2532, 0.3458], ["In", 0.2428, 0.9942, 0.3464], ["Al", 0.9979, 0.7514, 0.3458], ["In", 0.249, 0.4993, 0.3444], ["Al", 0.5025, 0.2482, 0.3449], ["In", 0.7418, 0.9979, 0.3484], ["Al", 0.5029, 0.7492, 0.3457], ["In", 0.7463, 0.5013, 0.3458], ["As", 0.1142, 0.125, 0.302], ["As", 0.3858, 0.375, 0.302], ["As", 0.1142, 0.625, 0.302], ["As", 0.3858, 0.875, 0.302], ["As", 0.6142, 0.125, 0.302], ["As", 0.8858, 0.375, 0.302], ["As", 0.6142, 0.625, 0.302], ["As", 0.8858, 0.875, 0.302], ["Al", 0.0, 0.0, 0.2589], ["In", 0.25, 0.25, 0.2589], ["Al", 0.0, 0.5, 0.2589], ["In", 0.25, 0.75, 0.2589], ["Al", 0.5, 0.0, 0.2589], ["In", 0.75, 0.25, 0.2589], ["Al", 0.5, 0.5, 0.2589], ["In", 0.75, 0.75, 0.2589], ["As", 0.1142, 0.375, 0.2157], ["As", 0.3858, 0.125, 0.2157], ["As", 0.1142, 0.875, 0.2157], ["As", 0.3858, 0.625, 0.2157], ["As", 0.6142, 0.375, 0.2157], ["As", 0.8858, 0.125, 0.2157], ["As", 0.6142, 0.875, 0.2157], ["As", 0.8858, 0.625, 0.2157], ["Al", 0.0, 0.25, 0.1726], ["In", 0.25, 0.0, 0.1726], ["Al", 0.0, 0.75, 0.1726], ["In", 0.25, 0.5, 0.1726], ["Al", 0.5, 0.25, 0.1726], ["In", 0.75, 0.0, 0.1726], ["Al", 0.5, 0.75, 0.1726], ["In", 0.75, 0.5, 0.1726], ["As", 0.1142, 0.125, 0.1294], ["As", 0.3858, 0.375, 0.1294], ["As", 0.1142, 0.625, 0.1294], ["As", 0.3858, 0.875, 0.1294], ["As", 0.6142, 0.125, 0.1294], ["As", 0.8858, 0.375, 0.1294], ["As", 0.6142, 0.625, 0.1294], ["As", 0.8858, 0.875, 0.1294], ["Al", 0.0024, 0.9949, 0.0857], ["In", 0.2545, 0.2458, 0.0871], ["Al", 0.9975, 0.5059, 0.0874], ["In", 0.2592, 0.744, 0.0847], ["Al", 0.5011, 0.9987, 0.0846], ["In", 0.7552, 0.2436, 0.0854], ["Al", 0.5025, 0.4936, 0.0846], ["In", 0.7575, 0.747, 0.0852], ["As", 0.121, 0.3841, 0.0493], ["As", 0.3784, 0.121, 0.04], ["As", 0.1065, 0.857, 0.0423], ["As", 0.4129, 0.6321, 0.0385], ["As", 0.6055, 0.3524, 0.042], ["As", 0.8985, 0.1236, 0.0414], ["As", 0.6273, 0.878, 0.0426], ["As", 0.8914, 0.6224, 0.0395], ["Al", 0.9954, 0.2848, 0.0052], ["In", 0.2368, 0.986, 0.0017], ["Al", 0.0266, 0.7188, 0.9918], ["In", 0.237, 0.5314, 0.0103], ["Al", 0.5064, 0.22, 0.9919], ["In", 0.7451, 0.0187, 0.9962], ["Al", 0.5694, 0.7332, 0.9923], ["In", 0.7382, 0.4922, 0.0057], ["Ga", 0.6483, 0.2231, 0.5285], ["Ga", 0.3994, 0.6082, 0.5083], ["O", 0.7504, 0.2484, 0.7909], ["O", 0.3116, 0.4847, 0.5252], ["O", 0.9939, 0.3423, 0.8263], ["O", 0.358, 0.4442, 0.7331], ["O", 0.9513, 0.2452, 0.683], ["Ga", 0.2788, 0.9271, 0.6203], ["Ga", 0.0778, 0.6161, 0.6938], ["O", 0.3389, 0.9543, 0.8427], ["Ga", 0.7346, 0.1126, 0.8151], ["Ga", 0.3058, 0.3133, 0.7072], ["O", 0.6883, 0.3943, 0.9402], ["O", 0.3842, 0.0408, 0.6097], ["O", 0.9159, 0.4169, 0.4565], ["Ga", 0.3979, 0.0768, 0.5539], ["O", 0.6347, 0.4535, 0.6224], ["Ga", 0.1292, 0.1113, 0.855], ["Ga", 0.2096, 0.8569, 0.8306], ["O", 0.1382, 0.7071, 0.8254], ["Ga", 0.5011, 0.9691, 0.9527], ["O", 0.0913, 0.484, 0.8859], ["O", 0.3567, 0.1623, 0.6938], ["Ga", 0.4332, 0.6849, 0.5998], ["O", 0.7364, 0.2221, 0.579], ["O", 0.8398, 0.8547, 0.6221], ["Ga", 0.6697, 0.8509, 0.6216], ["Ga", 0.6752, 0.9559, 0.7047], ["Ga", 0.1128, 0.5624, 0.8425], ["O", 0.5512, 0.263, 0.8733], ["O", 0.8555, 0.6471, 0.6002], ["O", 0.6911, 0.677, 0.8168], ["O", 0.7873, 0.6116, 0.6693], ["O", 0.7224, 0.8927, 0.754], ["Ga", 0.3877, 0.9961, 0.7098], ["Ga", 0.8839, 0.7271, 0.6482], ["O", 0.4871, 0.0118, 0.8997], ["Ga", 0.6278, 0.459, 0.5088], ["Ga", 0.4986, 0.4688, 0.6451], ["Ga", 0.5497, 0.7287, 0.6876], ["Ga", 0.8245, 0.0347, 0.9087], ["Ga", 0.2664, 0.5366, 0.7639], ["O", 0.2557, 0.9506, 0.6761], ["O", 0.5753, 0.4585, 0.7814], ["Ga", 0.1572, 0.7118, 0.6191], ["O", 0.6028, 0.3117, 0.7156], ["O", 0.8681, 0.4417, 0.5881], ["O", 0.7986, 0.4569, 0.7526], ["Ga", 0.8401, 0.7765, 0.9171], ["Ga", 0.0087, 0.3551, 0.88], ["Ga", 0.8812, 0.2891, 0.579], ["O", 0.9223, 0.834, 0.4582], ["O", 0.1611, 0.3404, 0.676], ["O", 0.1341, 0.8848, 0.6014], ["Ga", 0.5488, 0.3584, 0.9138], ["Ga", 0.4499, 0.9841, 0.8059], ["O", 0.3215, 0.2203, 0.5445], ["O", 0.1989, 0.39, 0.5878], ["O", 0.6493, 0.0003, 0.6283], ["O", 0.8682, 0.3701, 0.9019], ["Ga", 0.1105, 0.984, 0.6962], ["O", 0.9794, 0.7845, 0.946], ["O", 0.9293, 0.7175, 0.5343], ["O", 0.199, 0.4704, 0.807], ["O", 0.4645, 0.3102, 0.9548], ["Ga", 0.9502, 0.9195, 0.8373], ["Ga", 0.2572, 0.4536, 0.6341], ["O", 0.5103, 0.0464, 0.4771], ["Ga", 0.0403, 0.6958, 0.7768], ["O", 0.1384, 0.6361, 0.9797], ["Ga", 0.571, 0.1144, 0.8733], ["O", 0.5396, 0.2052, 0.6407], ["O", 0.5019, 0.571, 0.6865], ["O", 0.0356, 0.0629, 0.657], ["O", 0.3807, 0.3582, 0.4601], ["O", 0.7328, 0.0937, 0.8701], ["O", 0.1184, 0.0524, 0.742], ["O", 0.7074, 0.3296, 0.4912], ["Ga", 0.3212, 0.9769, 0.8982], ["Ga", 0.177, 0.2303, 0.5735], ["O", 0.99, 0.064, 0.4782], ["O", 0.6949, 0.816, 0.5668], ["Ga", 0.8524, 0.8228, 0.5674], ["O", 0.532, 0.3509, 0.5327], ["Ga", 0.6337, 0.7213, 0.529], ["Ga", 0.6258, 0.1284, 0.603], ["Ga", 0.6769, 0.3479, 0.7598], ["O", 0.8572, 0.0167, 0.8046], ["Ga", 0.1737, 0.4995, 0.5503], ["O", 0.5789, 0.0921, 0.9761], ["O", 0.3342, 0.9413, 0.5433], ["O", 0.5422, 0.0387, 0.7077], ["O", 0.2182, 0.2715, 0.7497], ["O", 0.3286, 0.894, 0.4532], ["O", 0.2315, 0.1086, 0.8966], ["Ga", 0.8357, 0.6531, 0.8423], ["O", 0.7732, 0.9084, 0.9367], ["O", 0.7278, 0.089, 0.511], ["O", 0.0711, 0.6299, 0.4607], ["O", 0.4326, 0.8304, 0.7111], ["O", 0.4804, 0.6875, 0.5467], ["O", 0.8125, 0.1396, 0.948], ["Ga", 0.0835, 0.2136, 0.6473], ["O", 0.1975, 0.8641, 0.8909], ["O", 0.9352, 0.9572, 0.7119], ["Ga", 0.6381, 0.7737, 0.7773], ["O", 0.5128, 0.5378, 0.4778], ["O", 0.9611, 0.8265, 0.7898], ["O", 0.7738, 0.979, 0.4451], ["Ga", 0.9916, 0.351, 0.4975], ["O", 0.0209, 0.2434, 0.5983], ["O", 0.597, 0.4914, 0.8785], ["Ga", 0.6319, 0.5239, 0.8265], ["O", 0.1853, 0.1933, 0.8147], ["O", 0.3911, 0.5377, 0.6111], ["O", 0.5745, 0.071, 0.8189], ["O", 0.748, 0.0972, 0.6953], ["O", 0.6789, 0.8238, 0.6783], ["O", 0.3763, 0.3603, 0.6551], ["O", 0.8092, 0.6284, 0.8983], ["O", 0.029, 0.4735, 0.5299], ["O", 0.5474, 0.7428, 0.6299], ["Ga", 0.0833, 0.9462, 0.5556], ["O", 0.8737, 0.3581, 0.9889], ["Ga", 0.9025, 0.0955, 0.6874], ["O", 0.6024, 0.6735, 0.7384], ["O", 0.0192, 0.3901, 0.7579], ["O", 0.8759, 0.7969, 0.8622], ["O", 0.1526, 0.6254, 0.7421], ["O", 0.7858, 0.4853, 0.8363], ["Ga", 0.1184, 0.1504, 0.9336], ["Ga", 0.0282, 0.3623, 0.7066], ["Ga", 0.767, 0.5242, 0.6204], ["Ga", 0.8513, 0.5579, 0.7155], ["Ga", 0.3787, 0.7822, 0.7605], ["O", 0.3078, 0.7694, 0.615], ["Ga", 0.1327, 0.1265, 0.4919], ["O", 0.2923, 0.7037, 0.4908], ["O", 0.5446, 0.1268, 0.5565], ["O", 0.3424, 0.9684, 0.9532], ["O", 0.663, 0.6296, 0.9796], ["Ga", 0.3773, 0.1798, 0.6404], ["O", 0.9234, 0.9613, 0.5509], ["O", 0.1286, 0.283, 0.4896], ["Ga", 0.6495, 0.9801, 0.4783], ["O", 0.3919, 0.6287, 0.7708], ["O", 0.1917, 0.5825, 0.655], ["O", 0.0387, 0.2019, 0.8882], ["O", 0.1236, 0.8574, 0.5118], ["O", 0.9619, 0.5864, 0.8115], ["Ga", 0.2839, 0.8566, 0.5033], ["O", 0.2485, 0.8403, 0.7778], ["Ga", 0.3831, 0.3411, 0.5156], ["O", 0.6533, 0.8172, 0.4867], ["Ga", 0.5997, 0.1784, 0.6907], ["Ga", 0.0721, 0.8965, 0.9213], ["O", 0.9129, 0.2418, 0.5273], ["O", 0.3671, 0.0445, 0.7631], ["O", 0.9746, 0.495, 0.6859], ["O", 0.039, 0.734, 0.6579], ["O", 0.7, 0.5804, 0.5283], ["Ga", 0.2299, 0.1219, 0.7678], ["O", 0.5018, 0.8423, 0.7907], ["O", 0.0901, 0.2574, 0.968], ["O", 0.9447, 0.6755, 0.7304], ["Ga", 0.8816, 0.0854, 0.5183], ["Ga", 0.1282, 0.3305, 0.7931], ["Ga", 0.4974, 0.5411, 0.7408], ["O", 0.9632, 0.981, 0.8904], ["O", 0.0976, 0.9758, 0.8295], ["Ga", 0.8993, 0.4346, 0.7966], ["Ga", 0.9492, 0.5769, 0.563], ["O", 0.1087, 0.6216, 0.5773], ["O", 0.2656, 0.1131, 0.4656], ["O", 0.532, 0.8222, 0.9554], ["Ga", 0.7518, 0.4813, 0.8971], ["O", 0.13, 0.0944, 0.5453], ["Ga", 0.813, 0.2933, 0.9452], ["Ga", 0.878, 0.9227, 0.7598], ["O", 0.1017, 0.0097, 0.9574], ["O", 0.225, 0.1831, 0.6227], ["Ga", 0.0162, 0.7522, 0.4892]]}, "definitions": "The barrier for holes is the channel's valence edge less the insulator's, and that for electrons is the insulator's conduction edge less the channel's. By our own rule, the glass's valence edge passes over one filled level for every 20 anions, which in oxides usually puts it 0.2 to 0.7 eV under the highest, and with nitrogen can put it further. Its conduction edge passes over up to as many empty levels that are spread over fewer than ten atoms.", "run_times": ["r²SCAN and HSE06 on the channel's crystal in our DFT code (8 atoms): 322 s on 16 vCPUs (Intel Xeon).", "melt, quench and vibrations of the glass with PET-MAD, 6 runs (125 atoms): 2,142 to 2,286 s each on 4 vCPUs (AMD EPYC).", "r²SCAN relaxation of the glass in our DFT code, 6 runs (125 atoms): 135 to 645 s each on 16 vCPUs (AMD EPYC, Intel Xeon).", "levels of the glass in our DFT code, once with HSE06 and twice with dielectric-dependent PBE0, 6 runs (125 atoms): 434 to 827 s each on 16 vCPUs (AMD EPYC).", "melt and quench of the insulator on the channel with PET-MAD, 10 runs (270 atoms): 627 to 1,713 s each on 16 vCPUs (AMD EPYC, Intel Xeon).", "r²SCAN relaxation of the stack in our DFT code, 10 runs (270 atoms): 322 to 541 s each on 16 vCPUs (AMD EPYC, Intel Xeon)."]}